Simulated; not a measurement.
{"formula": "CsMnScSe3", "space_group": "Cmcm", "property": "electric field gradients and quadrupole couplings", "method": {"name": "r²SCAN+rVV10", "program": "dft", "known_error": "In our tests on 74 crystals, none a known magnet or with a U, 83 quadrupole couplings lay typically 10% from the measured ones, but small ones can be far off, and in four salts with nearly degenerate d orbitals Fe's Mössbauer splittings were mostly 1.6 to 3 times too large."}, "notes": ["The gradients are for atoms at rest. Vzz is the tensor's principal value of largest size. A coupling is the size of eQVzz/h, for the isotope's tabulated quadrupole moment Q (Stone, IAEA, INDC(NDS)-0833, 2021). A site's number counts its element's sites in the structure's order.", "The gradients are those of the magnetic state, whose order, uneven filling of the orbitals or slight distortion can give a site a gradient or an asymmetry that the structure's symmetry forbids. Where it makes a site's atoms differ, the largest is given. An NQR line leaves out the hyperfine field of that order, which would split it.", "The remaining notes are on the crystal's structure and ground state.", "Without a U, the gap in r²SCAN+rVV10 of a compound with moments on an open d shell can be several times too narrow.", "r²SCAN+rVV10 can choose the wrong magnetic order, or give one to a crystal that really has none."], "caution": "Some of these results are doubtful; see the notes after them.", "values": {"sites": {"Cs": {"Vzz_1e21_V_per_m2": 7.81, "asymmetry": 0.34, "isotope": "133Cs", "quadrupole_coupling_size_MHz": 0.648, "highest_NQR_line_MHz": 0.137}, "Mn": {"Vzz_1e21_V_per_m2": -2.76, "asymmetry": 0.11, "isotope": "55Mn", "quadrupole_coupling_size_MHz": 22.0, "highest_NQR_line_MHz": 6.59}, "Sc": {"Vzz_1e21_V_per_m2": 1.76, "asymmetry": 0.27, "Vzz_axis": "towards a neighbouring Se", "isotope": "45Sc", "quadrupole_coupling_size_MHz": 9.36, "highest_NQR_line_MHz": 1.99}, "Se1": {"Vzz_1e21_V_per_m2": -2.91, "asymmetry": 0.68}, "Se2": {"Vzz_1e21_V_per_m2": 2.95, "asymmetry": 0.89}}}, "structure": {"cell": {"a": 4.002, "b": 15.861, "c": 10.575}, "sites": [["Cs", "4c", 0, 0.2581, 0.25], ["Mn", "4c", 0, 0.5398, 0.25], ["Sc", "4a", 0, 0, 0], ["Se", "4c", 0, 0.9457, 0.25], ["Se", "8f", 0, 0.3855, 0.5465]], "relaxed_in": "r²SCAN+rVV10", "starting_structure": "a calculated one, made by putting other elements into a structure from the Materials Project or the Crystallography Open Database and relaxing it with the learned potential PET-OMat"}, "ground_state": {"method": "r²SCAN+rVV10", "program": "dft", "energy_above_hull_meV_per_atom": 10, "magnetic_order": "antiferromagnetic"}, "notes_on_the_results": {"notes": ["Where the asymmetry is near 1, Vzz's sign and axis say little."]}, "run_times": {"this_property": ["r²SCAN+rVV10 single point with electric field gradients (24 atoms, 60 k-points, spin-polarised): 31 s on 16 vCPUs (AMD EPYC)."]}}